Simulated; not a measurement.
{"about": "The threshold displacement energy is the least kinetic energy that one atom of a crystal has to be given for a defect to be left behind. It decides which ions and electrons damage the crystal in plasma etching, ion implantation and electron microscopy, and it depends strongly on the direction of the kick.", "case": "W, bonded to 6 S, in WS2 (2H structure), kicked in one direction (random direction 1, along [−0.32 1 −0.68 −0.47], 16° from pointing at a bonded neighbour)", "series": ["Displacing W, bonded to 6 S, in WS2 (2H structure), as the kick's direction (indexed in hexagonal axes) changes", "Displacing an atom A, bonded to 6 X, in crystals AX2 of the 2H structure, with the kick's direction fixed (random direction 1, along [−0.32 1 −0.68 −0.47], 16° from pointing at a bonded neighbour), as the crystal changes"], "method": "Born–Oppenheimer molecular dynamics in r²SCAN, in VASP (plane waves to 300 eV, the PAW files W_sv, S, the Γ point alone, no spin, and Gaussian smearing of 0.1 eV), in a cell of 150 atoms at the lattice constants of r²SCAN+rVV10. One atom of the relaxed crystal is given the kick, and our own velocity Verlet integrator moves the atoms on VASP's forces. Friction on the half of the atoms that lie farthest from the kick stands in for the rest of the crystal. A trajectory ends once every atom is back on a site of its own element, though not necessarily its first one, or once the damage has stopped changing. What is left is then relaxed, and counts as damage if an atom is still out of place and the cell lies over 0.5 eV above the perfect one. The kick is raised in strides of 20%, or more while no atom gets far, and the first stride that leaves damage is halved. Where an atom first went over 1.8 bonds and came back, at under two thirds of the threshold, the kicks 9.5% on either side are tried too. This is the bulk crystal, in which the next layer stops an atom that would leave a monolayer.", "limits": "The nuclei are classical and start at rest, with no thermal or zero-point motion, which would blur the threshold. The electrons stay in their lowest state without spin, so excited states and doping play no part. The cell as a whole is neutral, though a vacancy and an interstitial in it can take opposite charges. Damage counts as lasting if it's still there at the end, however small the barrier to its healing, so much of it may not survive at room temperature. A stronger kick doesn't always leave more damage, and a narrow window of damage can be missed between the kicks that were tried, or below them.", "tests_of_the_method": "The cell's size, the friction and the rules for ending a trajectory were tested without DFT, on 180 thresholds in eight classical models of Si, diamond, SiC, GaN, CdTe, quartz and MgO, against longer runs in cells of about 4,000 atoms with no friction, and with the damage relaxed in both. Of the thresholds for any damage, 60% were the same and 86% within 20%, but 8% differed by over a factor of 1.5, and those for a vacancy and an interstitial did about as well. In the same models a search in steps of 9.5% found a lower window of damage in a tenth of the cases, a median 30% lower. The PAW files' errors at short range are from two free atoms' energy in r²SCAN, in VASP at 400 eV, less that with all electrons, in PySCF. Of 24 relaxed vacancy–interstitial pairs that were drawn at random (in Al2O3, AlN, GaAs, Ge, MgO, Si3N4, SiC, SiGe, SiO2), and run for 0.5 ps at about 250 K, 24 lasted. ", "lab_check": "In crystals of this sort these thresholds haven't been checked against measurements. In oxides, the same method's least thresholds for O came out 60% and 72% under two measured ones.", "crystal_in_r²SCAN": {"name": "WS2 (2H structure)", "axes_in_which_directions_are_indexed_Å": {"a": [3.173, 0.0, 0.0], "b": [-1.587, 2.748, 0.0], "c": [0.0, 0.0, 12.453]}, "volume_per_atom_Å³": 18.1, "masses_Da": {"W": 183.84, "S": 32.06}, "shortest_distance_between_the_supercell's_images_Å": 15.0, "the_struck_atom's_bonds_Å": {"S": [2.41, 2.41, 2.41, 2.41, 2.41, 2.41]}, "note": "The cell, and so its axes and volume, are r²SCAN+rVV10's.", "the_struck_atom's_Bader_charge": 1.36, "mean_Bader_charges": {"W": 1.37, "S": -0.68}}, "direction": {"name": "random direction 1, along [−0.32 1 −0.68 −0.47], 16° from pointing at a bonded neighbour", "unit_vector": [-0.203, 0.604, -0.771], "atoms_near_its_line": [{"element": "S", "ahead_Å": 0.33, "aside_Å": 2.38}, {"element": "S", "ahead_Å": 0.97, "aside_Å": 2.2}, {"element": "S", "ahead_Å": 2.31, "aside_Å": 0.68}]}, "threshold_displacement_energy_in_r²SCAN": {"for_any_lasting_damage": {"eV": 18.0, "between_eV": [17.2, 18.8]}, "for_a_vacancy_and_an_interstitial": {"eV": 18.0, "between_eV": [17.2, 18.8]}, "about": "Each is the middle of the two kicks that it lies between. The second needs an empty site: one that is left over when as many sites as possible are each given an atom of their own, within 0.8 of their shortest bond, or 0.65 for an atom of another element that has a nearer site. The second is usually sought up to three times the first, or 153 eV. The first also counts switched bonds and swapped atoms, if they cost over 0.5 eV. Either counts damage among any of the crystal's elements, and not only the struck one."}, "kicks_tried_in_r²SCAN": [{"kick_eV": 6.91, "outcome": "no damage: the crystal healed", "farthest_move_of_the_struck_atom_Å": 0.86, "most_kinetic_energy_of_another_atom_eV": 1.6, "fs": 52, "steps": 14, "drift_in_energy_as_percent_of_the_kick": 0.4}, {"kick_eV": 11.9, "outcome": "no damage: the crystal healed", "farthest_move_of_the_struck_atom_Å": 1.54, "most_kinetic_energy_of_another_atom_eV": 3.0, "fs": 299, "steps": 69, "drift_in_energy_as_percent_of_the_kick": 1.1}, {"kick_eV": 17.2, "outcome": "no damage: the crystal healed", "farthest_move_of_the_struck_atom_Å": 3.01, "most_kinetic_energy_of_another_atom_eV": 4.6, "fs": 538, "steps": 121, "drift_in_energy_as_percent_of_the_kick": 0.5}, {"kick_eV": 18.8, "outcome": "damage (empty sites: 1 W; atoms between sites or sharing one: 1 W)", "farthest_move_of_the_struck_atom_Å": 3.42, "most_kinetic_energy_of_another_atom_eV": 5.1, "stored_energy_eV": 9.55, "fs": 765, "steps": 166, "drift_in_energy_as_percent_of_the_kick": -2.6}, {"kick_eV": 20.6, "outcome": "damage (empty sites: 1 W; atoms between sites or sharing one: 1 S and 1 W)", "farthest_move_of_the_struck_atom_Å": 3.78, "most_kinetic_energy_of_another_atom_eV": 5.7, "stored_energy_eV": 9.55, "fs": 1168, "steps": 246, "drift_in_energy_as_percent_of_the_kick": -2.2}], "course_of_the_weakest_damaging_kick_in_r²SCAN": {"kick_eV": 18.8, "columns": ["fs", "the struck atom's distance from its site, Å", "its kinetic energy, eV", "the cell's potential energy, eV"], "rows": [[10.43, 0.45, 15.73, 2.82], [13.2, 0.56, 14.0, 4.08], [19.3, 0.78, 10.02, 5.61], [28.46, 1.04, 6.52, 6.47], [42.08, 1.37, 5.16, 10.05], [62.05, 1.83, 5.2, 11.69], [92.91, 2.5, 2.51, 13.31], [139.53, 3.0, 0.94, 15.17], [213.15, 3.34, 0.68, 14.11], [314.17, 3.36, 0.25, 13.86], [473.04, 2.82, 0.01, 13.3], [706.6, 3.07, 0.14, 12.36]], "highest_potential_energy": {"eV": 15.51, "as_percent_of_the_kick": 82, "fs": 128.9, "the_struck_atom's_distance_from_its_site_Å": 2.89}, "most_kinetic_energy_of_another_atom": {"element": "S", "eV": 5.07, "fs": 28.5}, "closest_approaches_Å": {"S–S": 2.15, "S–W": 1.84, "W–W": 2.5}, "error_of_the_PAW_files_for_two_free_atoms_that_close_as_percent_of_the_kick": {"S–W": -0.1}}, "what_it_leaves_in_r²SCAN": {"kick_eV": 18.8, "the_struck_atom_ends": "between sites, 3.0 Å from its start", "empty_sites": [{"element": "W", "from_the_struck_atom's_site_Å": 0.0}], "atoms_out_of_place": 1, "those_atoms": [{"atom": "the struck W (number 0)", "moved_Å": 3.01, "nearest_site": "S", "from_that_site_Å": 1.7, "from_the_nearest_empty_site_or_its_periodic_image_Å": 3.01, "neighbours_Å": [["S", 2.13], ["S", 2.28], ["S", 2.29], ["S", 2.67], ["W", 2.67], ["S", 3.07], ["W", 3.15], ["S", 3.24]]}], "atoms_that_took_a_like_atom's_site": 0, "stored_energy_eV": 9.55, "stored_as_percent_of_the_kick": 51}, "energies_by_method": {"about": "Single points in VASP, without spin, on the r²SCAN structures from the kick of 18.8 eV, each less the perfect cell's energy in the same method. They show how far the methods agree on the energies behind the threshold, and aren't thresholds themselves.", "potential_energy_of_its_highest_frame": {"r²SCAN": {"eV": 15.51}, "PBEsol": {"eV": 14.54, "percent_over_r²SCAN": -6.2}, "RPBE": {"eV": 14.9, "percent_over_r²SCAN": -3.9}, "HSE06": {"eV": 16.43, "percent_over_r²SCAN": 6.0}, "with_other_settings": {"r²SCAN on four k-points": {"eV": 15.51, "percent_over_r²SCAN": 0.0}}, "the_methods_agree_on_its_sign": true}, "energy_stored_in_the_relaxed_damage": {"r²SCAN": {"eV": 9.55}, "PBEsol": {"eV": 9.26, "percent_over_r²SCAN": -3.1}, "RPBE": {"eV": 9.41, "percent_over_r²SCAN": -1.5}, "HSE06": {"eV": 10.26, "percent_over_r²SCAN": 7.4}, "with_other_settings": {"r²SCAN on four k-points": {"eV": 9.58, "percent_over_r²SCAN": 0.3}}, "the_methods_agree_on_its_sign": true}, "spin": "In r²SCAN, a start from parallel moments on the atoms around the damage finds no lower state with spin."}, "projectiles_from_r²SCAN's_threshold_for_any_damage": {"about": "The least energy with which each could hand a free atom of this element 18.0 eV, in one head-on collision. These aren't a real ion's thresholds: it loses energy on its way in and pushes on several atoms at once, but in a compound can hand on more by way of another element's atom.", "ions_eV": {"H": 830.0, "He": 216.0, "B": 85.8, "F": 53.0, "Ar": 30.7, "As": 21.9, "Xe": 18.5}, "electron_keV": 832.0}, "structures": {"about": "Lengths are in Å, positions are Cartesian, and atoms are counted from 0.", "primitive_cell": {"symbols": ["W", "W", "S", "S", "S", "S"], "cell": [[3.1731, 0.0, 0.0], [-1.5865, 2.748, 0.0], [0.0, 0.0, 12.4532]], "positions": [[0.0, 1.832, 3.1133], [1.5865, 0.916, 9.3399], [0.0, 1.832, 7.7764], [1.5865, 0.916, 4.6768], [1.5865, 0.916, 1.5498], [0.0, 1.832, 10.9034]]}, "struck_atom_of_the_primitive_cell": 0, "supercell_in_primitive_vectors": [[3, 2, -1], [2, 3, 1], [5, 0, 0]], "struck_atom_of_the_supercell": {"number": 0, "starts_at": [0.0, 1.832, 3.114]}, "supercell_after_the_kick_of_18.8_eV": {"symbols": ["W", "W", "S", "S", "S", "S", "W", "W", "S", "S", "S", "S", "W", "W", "S", "S", "S", "S", "W", "W", "S", "S", "S", "S", "W", "W", "S", "S", "S", "S", "W", "W", "S", "S", "S", "S", "W", "W", "S", "S", "S", "S", "W", "W", "S", "S", "S", "S", "W", "W", "S", "S", "S", "S", "W", "W", "S", "S", "S", "S", "W", "W", "S", "S", "S", "S", "W", "W", "S", "S", "S", "S", "W", "W", "S", "S", "S", "S", "W", "W", "S", "S", "S", "S", "W", "W", "S", "S", "S", "S", "W", "W", "S", "S", "S", "S", "W", "W", "S", "S", "S", "S", "W", "W", "S", "S", "S", "S", "W", "W", "S", "S", "S", "S", "W", "W", "S", "S", "S", "S", "W", "W", "S", "S", "S", "S", "W", "W", "S", "S", "S", "S", "W", "W", "S", "S", "S", "S", "W", "W", "S", "S", "S", "S", "W", "W", "S", "S", "S", "S"], "cell": [[6.3462, 5.4959, -12.4532], [1.5865, 8.2439, 12.4532], [15.8654, 0.0, 0.0]], "positions": [[-1.85, 2.42, 0.81], [1.59, 0.92, 9.33], [0.0, 1.83, 7.76], [1.6, 0.84, 4.67], [1.68, 0.84, 1.58], [0.0, 1.84, 10.89], [3.16, 1.72, 3.14], [4.76, 0.93, 9.33], [3.17, 1.83, 7.76], [4.78, 0.88, 4.7], [4.78, 0.87, 1.58], [3.17, 1.84, 10.89], [1.49, 4.56, 3.08], [3.17, 3.67, 9.32], [1.59, 4.58, 7.76], [3.05, 3.62, 4.65], [3.1, 3.59, 1.58], [1.59, 4.58, 10.89], [6.34, 1.81, 3.13], [7.93, 0.94, 9.33], [6.35, 1.84, 7.77], [7.93, 0.89, 4.68], [7.91, 0.9, 1.56], [6.34, 1.85, 10.89], [4.68, 4.54, 3.12], [6.35, 3.67, 9.33], [4.76, 4.59, 7.77], [6.27, 3.64, 4.7], [6.29, 3.64, 1.58], [4.76, 4.58, 10.89], [3.13, 7.31, 3.11], [4.76, 6.42, 9.34], [3.18, 7.33, 7.77], [4.68, 6.37, 4.69], [4.72, 6.37, 1.57], [3.18, 7.33, 10.9], [9.49, 1.83, 3.11], [11.11, 0.92, 9.32], [9.52, 1.85, 7.77], [11.08, 0.91, 4.64], [11.1, 0.93, 1.55], [9.53, 1.84, 10.89], [7.86, 4.56, 3.15], [9.52, 3.67, 9.34], [7.94, 4.6, 7.78], [9.46, 3.64, 4.7], [9.42, 3.67, 1.57], [7.93, 4.58, 10.9], [6.29, 7.3, 3.15], [7.94, 6.42, 9.35], [6.36, 7.33, 7.78], [7.86, 6.39, 4.72], [7.88, 6.4, 1.6], [6.34, 7.33, 10.91], [4.72, 10.05, 3.13], [6.35, 9.16, 9.35], [4.77, 10.07, 7.78], [6.28, 9.13, 4.71], [6.32, 9.12, 1.59], [4.77, 10.08, 10.9], [12.7, 1.9, 3.07], [14.28, 0.92, 9.33], [12.7, 1.84, 7.76], [14.28, 0.96, 4.44], [14.74, 0.49, 1.34], [12.7, 1.83, 10.89], [11.0, 4.6, 3.13], [12.7, 3.67, 9.33], [11.11, 4.6, 7.78], [12.67, 3.68, 4.6], [12.47, 4.01, 1.37], [11.11, 4.57, 10.9], [9.46, 7.32, 3.18], [11.11, 6.42, 9.36], [9.53, 7.34, 7.8], [11.06, 6.41, 4.71], [11.01, 6.47, 1.59], [9.52, 7.33, 10.92], [7.9, 10.03, 3.17], [9.53, 9.16, 9.37], [7.95, 10.07, 7.79], [9.49, 9.14, 4.74], [9.49, 9.13, 1.61], [7.93, 10.09, 10.91], [6.33, 12.73, 3.09], [7.94, 11.91, 9.34], [6.35, 12.82, 7.77], [7.91, 11.89, 4.7], [7.98, 11.78, 1.58], [6.34, 12.83, 10.89], [14.19, 4.67, 3.01], [15.87, 3.67, 9.33], [14.28, 4.59, 7.77], [15.77, 3.59, 4.42], [15.74, 3.84, 1.3], [14.29, 4.58, 10.9], [12.65, 7.34, 3.13], [14.29, 6.42, 9.35], [12.69, 7.36, 7.81], [14.24, 6.4, 4.66], [14.21, 6.52, 1.5], [12.7, 7.31, 10.93], [11.09, 10.04, 3.16], [12.7, 9.16, 9.41], [11.13, 10.06, 7.82], [12.68, 9.15, 4.71], [12.65, 9.17, 1.58], [11.1, 10.09, 10.94], [9.54, 12.77, 3.15], [11.11, 11.91, 9.35], [9.53, 12.82, 7.78], [11.12, 11.87, 4.71], [11.11, 11.85, 1.59], [9.52, 12.84, 10.9], [15.81, 7.33, 3.09], [17.46, 6.41, 9.33], [15.87, 7.33, 7.78], [17.4, 6.37, 4.64], [17.41, 6.41, 1.54], [15.89, 7.31, 10.9], [14.26, 10.06, 3.13], [15.89, 9.16, 9.36], [14.28, 10.07, 7.83], [15.85, 9.14, 4.67], [15.84, 9.17, 1.55], [14.36, 10.12, 10.97], [12.7, 12.78, 3.14], [14.29, 11.93, 9.35], [12.69, 12.82, 7.78], [14.29, 11.88, 4.7], [14.27, 11.88, 1.56], [12.68, 12.85, 10.9], [17.43, 10.06, 3.11], [19.06, 9.16, 9.34], [17.46, 10.08, 7.78], [18.99, 9.13, 4.68], [19.01, 9.14, 1.55], [17.48, 10.1, 10.9], [15.85, 12.81, 3.12], [17.46, 11.92, 9.33], [15.86, 12.83, 7.78], [17.46, 11.9, 4.66], [17.43, 11.9, 1.55], [15.88, 12.85, 10.88], [19.04, 12.81, 3.09], [20.63, 11.91, 9.33], [19.05, 12.83, 7.76], [20.59, 11.9, 4.67], [20.6, 11.85, 1.54], [19.05, 12.84, 10.88]]}}, "run_times": ["r²SCAN+rVV10 relaxation of the crystal's own cell in VASP (6 atoms): 355 s on 16 vCPUs (AMD EPYC).", "r²SCAN relaxation in VASP (150 atoms): 372 s on 32 vCPUs (AMD EPYC).", "a leg of a r²SCAN trajectory in VASP, 6 runs (150 atoms): 832 to 7,271 s each on 32 vCPUs (AMD EPYC, Intel Xeon).", "r²SCAN relaxation after a trajectory, in VASP, 2 runs (150 atoms): 1,113 to 1,778 s each on 32 vCPUs (AMD EPYC, Intel Xeon).", "single points in VASP (r²SCAN, PBEsol, RPBE), 3 runs (150 atoms): 220 to 474 s each on 32 vCPUs (AMD EPYC).", "single point in VASP (r²SCAN), 4 runs (150 atoms): 347 to 930 s each on 32 vCPUs (AMD EPYC).", "single points in VASP (r²SCAN, HSE06), 3 runs (150 atoms): 2,917 to 3,772 s each on 32 vCPUs (AMD EPYC, Intel Xeon).", "r²SCAN single point in VASP, with Bader's charges by critic2 (150 atoms): 208 s on 32 vCPUs (Intel Xeon)."]}